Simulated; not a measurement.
{"formula": "Ti3NiPt2Ga2Al", "space_group": "Amm2", "property": "electric field gradients and quadrupole couplings", "method": {"name": "r²SCAN", "program": "our DFT code", "known_error": "These runs use our DFT code's usual PAW data, as the ground state did."}, "notes": ["The gradients are for atoms at rest. Vzz is the tensor's principal value of largest size. A coupling is the size of eQVzz/h, for the isotope's tabulated quadrupole moment Q (Stone, IAEA, INDC(NDS)-0833, 2021). A site's number counts its element's sites in the structure's order.", "Spin–orbit coupling is left out, which can move the gradients at and beside Pt. In our tests it moved some heavy elements' by next to nothing, and Bi's in Bi₂Se₃ by over half.", "We haven't compared a gradient at Pt with measurement, so the known error doesn't cover it.", "The gradients are those of the magnetic state, whose order, uneven filling of the orbitals or slight distortion can give a site a gradient or an asymmetry that the structure's symmetry forbids. Where it makes a site's atoms differ, the largest is given. An NQR line leaves out the hyperfine field of that order, which would split it.", "The remaining notes are on the crystal's structure and ground state.", "r²SCAN can give a metal moments that are too large, or that the real one lacks, and can choose the wrong order."], "caution": "Some of these results are doubtful; see the notes after them.", "values": {"sites": {"Ti1": {"Vzz_1e21_V_per_m2": 2.71, "asymmetry": 0.87, "isotope": "49Ti", "quadrupole_coupling_size_MHz": 16.2, "highest_NQR_line_MHz": 3.18}, "Ti2": {"Vzz_1e21_V_per_m2": 3.55, "asymmetry": 0.53, "isotope": "49Ti", "quadrupole_coupling_size_MHz": 21.2, "highest_NQR_line_MHz": 4.42}, "Ni": {"Vzz_1e21_V_per_m2": 0.69, "asymmetry": 0.18, "isotope": "61Ni", "quadrupole_coupling_size_MHz": 2.71, "highest_NQR_line_MHz": 1.36}, "Pt": {"Vzz_1e21_V_per_m2": 23.7, "asymmetry": 0.23, "Vzz_axis": "along a"}, "Ga": {"Vzz_1e21_V_per_m2": 4.4, "asymmetry": 0.46, "isotope": "69Ga", "quadrupole_coupling_size_MHz": 18.2, "highest_NQR_line_MHz": 9.42}, "Al": {"Vzz_1e21_V_per_m2": 1.32, "asymmetry": 0.37, "isotope": "27Al", "quadrupole_coupling_size_MHz": 4.67, "highest_NQR_line_MHz": 1.36}}}, "structure": {"cell": {"a": 3.04, "b": 12.381, "c": 7.128}, "sites": [["Ti", "2a", 0, 0, 0], ["Ti", "4d", 0, 0.191, 0.4405], ["Ni", "2a", 0, 0, 0.6273], ["Pt", "4e", 0.5, 0.1641, 0.1295], ["Ga", "4e", 0.5, 0.1354, 0.7597], ["Al", "2b", 0.5, 0, 0.3604]], "relaxed_in": "r²SCAN", "starting_structure": "a calculated one from the Open Quantum Materials Database"}, "ground_state": {"method": "r²SCAN", "program": "our DFT code", "energy_above_hull_meV_per_atom": 0, "magnetic_order": "antiferromagnetic", "kind_of_order_is_decided_in_this_method": false}, "notes_on_the_results": {"notes": ["By Löwdin's projections in our DFT code, Pt's d orbitals hold 8.90 electrons, and dxy + dx²−y² − (dxz + dyz)/2 − dz² is −0.05, with z along the axis of Vzz. These counts move charge from anions to cations, so they compare only between sites with like neighbours, and to about 0.03 electron. A positive imbalance makes Vzz more positive, but uneven p orbitals, which aren't counted, often outweigh it.", "The gradient at Pt is what is left of large parts that cancel.", "The gradient at Ni is less sure than the known error says. In our repeats of gradients over 0.3 × 10²¹ V/m² that passed our other checks, our DFT code's and VASP's sizes differed by over a quarter at 17 of 48 sites of Ni, against 4% of the sites of most other elements.", "At Ti1, Ti2, Ni, Ga and Al, a coarser mesh of k-points may change the gradient by up to a quarter, or by 0.04 × 10²¹ V/m² where it is small.", "Where the asymmetry is near 1, Vzz's sign and axis say little.", "The remaining notes are on the crystal's structure and ground state.", "The magnetic order is undecided, since the lowest states are too close to rank with confidence."]}, "run_times": {"this_property": ["Our DFT code, r²SCAN single point with electric field gradients (18 atoms, 728 k-points, spin-polarised): 2.1 min on 16 vCPUs (Intel Xeon).", "Our DFT code, r²SCAN single point with electric field gradients on a coarser k-mesh as a check (18 atoms, 330 k-points, spin-polarised): 54 s on 16 vCPUs (Intel Xeon).", "Our DFT code, r²SCAN single point (18 atoms, 330 k-points, spin-polarised): 81 s on 16 vCPUs (AMD EPYC).", "Together these used 70 vCPU-minutes."]}}